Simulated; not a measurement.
{"formula": "AgAlO2", "space_group": "Pna2_1", "property": "second-order optical susceptibility", "method": {"name": "r²SCAN perturbation theory to third order, for the electrons at low frequency with the ions held", "program": "The DFT code, with our own scripts for the figures over directions", "known_error": "In our tests on CdTe, ZnGeP₂, GaAs and ZnO, whose gaps in r²SCAN are under 1.5 eV, the largest entries were 1.2, 1.2, 1.35 and 3.2 times those measured with infrared light (ZnO's by Zu et al., arXiv:2304.14532), and a smaller entry was far rougher."}, "notes": ["The response has local fields but no excitons, and keeps r²SCAN's own gap, which is about 1.3 eV on its k-mesh, though a mesh can miss the band edges.", "d is half of χ⁽²⁾, in Voigt's notation with x, y and z along a, b and c. Symmetry, and Kleinman's at low frequency, gives the entries that aren't listed, and all change sign in the inverted crystal.", "A powder's d is Kurtz and Perry's root mean square over orientations, which ignores phase matching. The largest d is a size, without its sign.", "The remaining notes are on the crystal's structure and ground state.", "A real form can lie above another if it is made at high pressure or temperature. DFT can also misrank two forms, as r²SCAN puts rutile above anatase, and hcp Co above bcc.", "r²SCAN puts Cu's and Ag's filled d levels too high, so such a compound's gap is typically 0.8 to 1.5 eV too narrow, and can close."], "structure": {"cell": {"a": 5.395, "b": 6.97, "c": 5.417}, "sites": [["Ag", "4a", 0.053, 0.135, 0], ["Al", "4a", 0.0643, 0.6245, -0.0002], ["O", "4a", 0.0313, 0.5682, 0.3145], ["O", "4a", 0.1217, 0.1735, 0.4355]], "relaxed_in": "r²SCAN", "starting_structure": "a measured one from the Crystallography Open Database"}, "values": {"powder_d_pm_per_V": 5.46, "largest_d_with_pump_and_harmonic_polarised_alike_pm_per_V": 13.1, "light_polarised_for_that_d": "along c", "d_pm_per_V": {"d33": -13.1, "d32": 3.36, "d31": 2.52}, "refractive_indices_for_light_polarised": {"along a": 1.957, "along b": 1.959, "along c": 1.973}, "miller_ratio_pm_per_V": 0.235}, "ground_state": {"method": "r²SCAN", "program": "dft", "energy_above_hull_meV_per_atom": 83, "magnetic_order": "none"}, "notes_on_the_results": {"notes": ["Miller's ratio is the powder's d over the cube of the mean linear susceptibility. The run bounds its own numerical error at 0.05 pm/V in an entry of d.", "The remaining notes are on the crystal's structure and ground state.", "The crystal lies 83 meV per atom above another structure of this formula, a measured one (COD 1509232) in space group P6_3/mmc."]}, "run_times": {"this_property": ["r²SCAN DFPT Raman tensors and χ⁽²⁾ with their ground state (16 atoms, 100 k-points, 180-point k-mesh for the density and further k-points of its own for the field's response): 3.3 min on 16 vCPUs (AMD EPYC)."]}}